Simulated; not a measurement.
{"formula": "RbBa2NpO5", "space_group": "Immm", "property": "magnetic ground state among collinear orders", "method": {"name": "r²SCAN+U (U = 1 eV on Np)", "program": "dft", "known_error": "Our tests don't give its error for the magnetic order of a compound of Np or Pu, and it can choose the wrong order, or give one to a crystal that really has none."}, "notes": ["The moments are spins alone, and a site's is that within a sphere whose radius is about 0.4 of its atom's shortest bond.", "A label such as O2 counts that element's sites, in the structure's order.", "The values with spin–orbit coupling rest on a further run, with no atom moved and the spins started along c. All the others leave it out. A small change in an actinide's spin doesn't show that the coupling matters little.", "The moments on neptunium are the spins alone, without the orbital moment, which opposes the spin and is usually as large or larger. The real moments on neptunium, and their order, may be quite different, or they may vanish.", "With spin–orbit coupling a gap in r²SCAN+U is usually too narrow, so it needn't be nearer the real one than the gap without."], "caution": "Some of these results are doubtful; see the notes after them.", "structure": {"cell": {"a": 4.428, "b": 6.562, "c": 12.28}, "sites": [["Rb", "2a", 0, 0, 0], ["Ba", "4j", 0.5, 0, 0.2764], ["Np", "2c", 0.5, 0.5, 0], ["O", "2d", 0.5, 0, 0.5], ["O", "8l", 0, 0.2149, 0.3701]], "relaxed_in": "r²SCAN+U (U = 1 eV on Np)", "starting_structure": "a calculated one from the Alexandria database"}, "values": {"magnetic_order": "antiferromagnetic", "kind_of_order_is_decided_in_this_method": true, "net_moment_μB_per_formula_unit": 0.0, "site_moments_μB": {"Np": [1.84, -1.84], "O2": [0.06, -0.06]}, "with_spin_orbit": {"sizes_of_spin_moments_μB": {"Np": 1.72}}, "without_it_on_the_same_k_points": {"sizes_of_spin_moments_μB": {"Np": 1.84}}, "list_of_orders": [{"order": "the ground state's order (spins opposed in all of the Np–Np pairs at 4.43 Å, none at 6.56 Å and half at 7.31 Å)", "energy_meV_per_magnetic_atom": -3.8}, {"order": "spins opposed in all of the Np–Np pairs at 4.43 Å, all at 6.56 Å and half at 7.31 Å", "energy_meV_per_magnetic_atom": -3.8}, {"order": "spins opposed in none of the Np–Np pairs at 4.43 Å, none at 6.56 Å and all at 7.31 Å", "energy_meV_per_magnetic_atom": -0.2}, {"order": "spins opposed in none of the Np–Np pairs at 4.43 Å, all at 6.56 Å and half at 7.31 Å", "energy_meV_per_magnetic_atom": -0.1}, {"order": "parallel spins", "energy_meV_per_magnetic_atom": 0}]}, "ground_state": {"method": "r²SCAN+U", "program": "dft", "energy_above_hull_meV_per_atom": 14}, "notes_on_the_results": {"notes": ["By their coarse meshes of k-points, the list's energies can be several meV off.", "Spins are opposed in all of the Np–Np pairs at 4.43 Å. The spins form alternating (101) layers, 4.2 Å apart. The pairs that O bridges at over 140° are Np–O–Np at 4.43 Å (180°), all opposed.", "This is the lowest state found from six collinear starts. The list's distances and energies, per Np, are from rougher runs with fewer k-points, on the structure relaxed from parallel spins. With the full k-points, and relaxed only where that promised a gain, this state lies 3.8 meV per Np below parallel spins. Relaxing this order promised next to no gain, so its structure is the one to which the parallel start relaxed. The list leaves out the state without moments, which lies at +688.", "The electrons with a U may settle in several states, and this is the lowest that a search found in this cell."]}}